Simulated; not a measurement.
{"formula": "CaScIn4O8", "space_group": "R3m", "property": "plasma frequency and Fermi velocity", "method": {"name": "r²SCAN", "program": "The DFT code and BoltzTraP2 26.3.1", "known_error": "In our tests on 28 metals, its plasma frequencies missed the measured ones by 13% in the median and were mostly too high, most of all in the magnets Fe and FeSn, at 1.7 and 2.6 times the measured."}, "notes": ["BoltzTraP2 interpolated the bands from 116 irreducible k-points. The sums over the Fermi surface are at 300 K, without spin–orbit coupling. The plasma frequency is Drude's, unscreened. All electrons are taken to have one mean free path λ, which isn't calculated. Correlations that make electrons heavier are left out."], "structure": {"cell": {"a": 6.549, "c": 15.896}, "sites": [["Ca", "3a", 0, 0, 0], ["Sc", "3a", 0, 0, 0.3722], ["In", "3a", 0, 0, 0.7507], ["In", "9b", 0.1656, 0.8344, 0.2089], ["O", "3a", 0, 0, 0.1404], ["O", "3a", 0, 0, 0.6135], ["O", "9b", 0.1501, 0.8499, 0.4608], ["O", "9b", 0.188, 0.812, 0.9573]], "relaxed_in": "r²SCAN", "starting_structure": "a calculated one from the Alexandria database"}, "values": {"plasma_frequency_eV": 2.3, "rms_fermi_velocity_1e5_m_per_s": 4.76, "resistivity_times_mean_free_path_1e-16_ohm_m2": 45.8, "lowest_plasma_frequency_eV": 2.28, "highest_plasma_frequency_eV": 2.31, "resistivity_times_mean_free_path_along_best_axis_1e-16_ohm_m2": 45.4, "resistivity_times_mean_free_path_along_worst_axis_1e-16_ohm_m2": 46.4}, "ground_state": {"method": "r²SCAN", "program": "dft", "energy_above_hull_meV_per_atom": 91, "magnetic_order": "none"}, "notes_on_the_results": {"notes": ["The plasma frequency is 2.31 eV in the ab plane and 2.28 along c, with a root mean square of 2.30. On their own k-mesh, these sums have 0.13 states per eV and atom at the Fermi level.", "The resistivity times λ is 45.4 × 10⁻¹⁶ Ω m² in the ab plane and 46.4 along c, with a harmonic mean of 45.8.", "The remaining notes are on the crystal's structure and ground state.", "The ground state's Fermi level lies about 2.0 eV above a gap of about 1.7 eV, with 1 electron between them for every 14 atoms, and about 0.4 eV below a gap of about 0.6 eV, with 1 hole between them for every 14 atoms."]}, "run_times": {"this_property": ["r²SCAN single point with band energies (14 atoms, 6×6×6 k-mesh, bands at 44 k-points): 28 s on 4 vCPUs (AMD EPYC).", "r²SCAN single point with band energies, 2 runs (14 atoms, 6×6×6 k-mesh): 14 s (bands at 116 k-points) and 29 s (bands at 320 k-points) on 16 vCPUs (AMD EPYC).", "BoltzTraP2, band interpolation and Boltzmann transport, 2 runs (14 atoms, 1 band): 2 s (44 irreducible k-points) and 3 s (116 irreducible k-points) on 4 vCPUs.", "Together these used 14 vCPU-minutes."]}}